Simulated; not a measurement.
{"formula": "LaMgN3", "space_group": "P-1", "property": "relaxed structure and formation energy", "method": {"name": "r²SCAN", "program": "dft", "known_error": "On compounds other than oxides and halides in our tests, it missed measured formation enthalpies by 0.06 eV per atom and volumes by 1.6% on average. Its competing phases and elements may have used any of our builds. Put on one zero, their energies agreed within 0.13 meV per atom in nine of ten, but about one magnetic run in fifty ended in another state."}, "notes": ["A learned potential took the relaxation's first steps, and DFT finished it. No distortion of lower symmetry was looked for, except any that an order of spins or orbitals brings, so the crystal may be unstable against one.", "The hull is built from a list of measured and predicted phases of these elements, in the same method. Most of those were relaxed by a learned potential and then loosely by DFT, which in a few left the potential's cell as it was.", "The states at the Fermi level are averaged over about 0.1 eV.", "A label such as N1 counts that element's sites, in the structure's order.", "The formation energy is relative to double hcp La, hcp Mg and N₂ molecules.", "Our list of phases has no other structure of this formula, so none was compared."], "values": {"formation_energy_eV_per_atom": -0.83, "energy_above_hull_meV_per_atom": 107, "cohesive_energy_eV_per_atom": 4.83, "band_gap_eV": 0.0, "states_at_fermi_level_per_eV_per_atom": 0.19, "unenhanced_sommerfeld_coefficient_mJ_per_K2_per_mol_of_atoms": 0.46, "density_g_per_cm3": 4.99, "volume_Å3_per_atom": 13.65, "magnetic_order": "none", "dimensions_of_bonding": 3, "is_polar": false, "nearest_neighbours_Å": {"N–N": 1.23, "Mg–N": 2.18, "La–N": 2.42}, "neighbours": {"La": "9 N at 2.42 to 2.82 Å, 5 Mg at 3.19 to 3.43 Å and 5 La at 3.62 to 3.78 Å [2 more N at 3.65 to 3.73 Å]", "Mg": "5 N at 2.18 to 2.38 Å [MgN₅ trigonal bipyramid]", "N1": "3 Mg (1 at 2.18 and 2 at 2.19 Å) and 3 La (1 at 2.42, 1 at 2.65 and 1 at 2.78 Å)", "N2": "1 N at 1.23 Å, 1 Mg at 2.38 Å and 3 La (1 at 2.54, 1 at 2.63 and 1 at 2.82 Å)", "N3": "1 N at 1.23 Å, 1 Mg at 2.26 Å and 3 La (1 at 2.66, 1 at 2.68 and 1 at 2.77 Å)"}, "shortest_distances_of_other_pairs_Å": {"Mg–Mg": 2.96}, "lowest_mixture_of_other_formulas": [{"formula": "LaN2", "space_group": "C2/c", "share_of_atoms": 0.6, "formation_energy_eV_per_atom": -1.047, "structure_is_from": "OQMD"}, {"formula": "Mg3N2", "space_group": "Ia-3", "share_of_atoms": 0.333, "formation_energy_eV_per_atom": -0.922, "structure_is_from": "the Materials Project"}, {"formula": "N2", "space_group": "Pa-3", "share_of_atoms": 0.067, "formation_energy_eV_per_atom": -0.016, "structure_is_from": "the Materials Project"}], "energy_above_that_mixture_meV_per_atom": 107}, "structure": {"cell": {"a": 3.646, "b": 5.653, "c": 6.787, "alpha": 80.2, "beta": 81.98, "gamma": 89.41}, "sites": [["La", "2i", 0.1725, 0.0414, 0.2329], ["Mg", "2i", 0.292, 0.4468, 0.8397], ["N", "2i", 0.2368, 0.727, 0.0287], ["N", "2i", 0.3575, 0.2252, 0.568], ["N", "2i", 0.3785, 0.7448, 0.568]], "relaxed_in": "r²SCAN", "before_relaxation": {"source": "a calculated one from the Alexandria database", "space_group": "P-1", "cell": {"a": 3.654, "b": 5.692, "c": 6.831, "alpha": 80.11, "beta": 81.93, "gamma": 89.35}, "sites": [["La", "2i", 0.1702, 0.0408, 0.2322], ["Mg", "2i", 0.2922, 0.4464, 0.8398], ["N", "2i", 0.2369, 0.7293, 0.0274], ["N", "2i", 0.3561, 0.2214, 0.5678], ["N", "2i", 0.3781, 0.7479, 0.5685]]}}, "notes_on_the_results": {"notes": ["Through its 9 N, La shares faces with 4 La, edges with 2 La and 5 Mg, and corners with 5 Mg. Through its 5 N, Mg shares edges with 5 La and 2 Mg, and corners with 5 La and 2 Mg (Mg–N–Mg 113°).", "No lower state came from starting with parallel spins.", "Its electrons could fill whole bands, but these overlap the next by at least 1.52 eV."]}, "run_times": {"relaxation_and_ground_state": ["The learned potential PET-MAD, first guess at the structure, which DFT may not use (10 atoms): 19 s on 4 vCPUs (Intel Xeon).", "r²SCAN single point (10 atoms, 72 k-points, spin-polarised): 17 s on 4 vCPUs (AMD EPYC).", "r²SCAN single point, 4 runs (10 atoms): from 6 s (240 k-points, light settings) to 15 s (660 k-points) on 16 vCPUs (AMD EPYC), summing to 44 s.", "r²SCAN relaxation, 2 runs (10 atoms): 26 s (660 k-points, 6 steps) and 30 s (300 k-points, 11 steps) on 16 vCPUs (AMD EPYC).", "r²SCAN single point with band energies (10 atoms, 330 k-points, bands at 818 k-points): 15 s on 16 vCPUs (AMD EPYC).", "Together these used 33 vCPU-minutes."]}}